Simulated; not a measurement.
{"formula": "NaBa3MoO6", "space_group": "C2/c", "property": "magnetic ordering temperature, exchange couplings and magnons", "method": {"name": "r²SCAN+U (U = 2.7 eV on Mo) fit to collinear orders' energies, with a classical Monte Carlo", "program": "The DFT code and UppASD 6.0.2", "known_error": "On oxides and fluorides with a U it was mostly too low, and came within a quarter of the measured ordering temperature for 7 of 9 in our first test but only 1 of 11 in a second, where it gave 0.1 to 2 times the measured one, and it was far too high for a ferromagnetic iodide."}, "notes": ["These values belong to the calculated collinear order, which may well not be the real one, and another order would have others.", "The couplings are from the energies of collinear orders, with the relaxed crystal held. 14 runs were made, in cells of up to 44 atoms. The k-meshes have 16 to 30 points.", "The Curie–Weiss temperature is much rougher than an ordering temperature, and can have the wrong sign where couplings compete.", "A coupling's neighbours are the number of such pairs that an atom of its first site has, on average.", "With the same couplings, quantum spins S would have mean-field and Curie–Weiss temperatures (S + 1)/S times as large as these classical ones.", "With a U the couplings and magnons may still be too strong. Classical spins order too low, which can hide that in the temperature.", "The remaining notes are on the crystal's structure and ground state.", "The gap in r²SCAN+U may be too narrow, but a U on Mo or W can also open a gap in a crystal that is really a metal.", "r²SCAN+U can choose the wrong magnetic order, or give one to a crystal that really has none.", "A U can give moments to a compound with one d electron that really has none, as it does the metal SrVO₃, and VO₂, whose ions really pair.", "With a U, an order of the d orbitals can distort a crystal far more than it really does."], "caution": "The crystal's structure or ground state is in some doubt; see the notes after the results.", "values": {"curie_temperature_K": 4.2, "mean_field_temperature_K": 7.1, "curie_weiss_temperature_K": 7.1, "model_keeps_the_order": true, "magnon_bandwidth_meV": 8.7, "spin_wave_stiffness_meV_Å2": 11, "exchange_stiffness_pJ_per_m": 0.02, "mean_spins_with_what_they_induce_μB": {"Mo": 1.0}, "chief_couplings": [{"pair": "Mo–Mo", "distance_Å": 5.95, "neighbours": 2, "J_meV": 0.6}, {"pair": "Mo–Mo", "distance_Å": 6.22, "neighbours": 4, "J_meV": 0.26}, {"pair": "Mo–Mo", "distance_Å": 6.26, "neighbours": 2, "J_meV": -0.02}, {"pair": "Mo–Mo", "distance_Å": 7.16, "neighbours": 2, "J_meV": -0.16}]}, "structure": {"cell": {"a": 9.981, "b": 10.26, "c": 7.039, "beta": 93.04}, "sites": [["Na", "4e", 0, 0.7436, 0.25], ["Ba", "4e", 0, 0.3966, 0.25], ["Ba", "8f", 0.1742, 0.0708, 0.3948], ["Mo", "4c", 0.25, 0.25, 0], ["O", "8f", 0.0743, 0.1568, 0.0477], ["O", "8f", 0.1437, 0.4122, 0.9192], ["O", "8f", 0.2373, 0.189, 0.7406]], "relaxed_in": "r²SCAN+U (U = 2.7 eV on Mo)", "starting_structure": "a guess, made by putting other elements into another crystal's structure, and relaxing or resizing it with learned potentials"}, "ground_state": {"method": "r²SCAN+U", "program": "dft", "energy_above_hull_meV_per_atom": 0, "magnetic_order": "ferromagnetic", "kind_of_order_is_decided_in_this_method": false}, "notes_on_the_results": {"notes": ["They are fitted to E = −Σ J e·e over pairs of unit vectors, so a positive J favours parallel spins. There are 6 couplings, out to 7.2 Å, which take in those of longer bonds. Of the couplings, 2 are too small to tell from none, and taken as none. The fit misses the energies by 0.01 meV per spin, where those energies span 2.2 meV per spin.", "All of one atom's couplings add up to: Mo +1.84 meV.", "In the model this order is stable against every small turn, so no spiral, canting or other order lies lower.", "The magnons are from linear spin-wave theory without anisotropy. Their stiffness is the geometric mean of three principal values that run from 1.7 to 43 meV Å².", "The remaining notes are on the crystal's structure and ground state.", "The crystal's relaxation began in space group R-3c with 22 atoms in the primitive cell, and didn't keep that symmetry.", "The magnetic order is undecided, since the lowest states are too close to rank with confidence.", "The gap depends on the order: in r²SCAN+U and on the same k-points, another state, with opposed spins and no net moment, has a gap that is 0.16 eV wider."]}, "run_times": {"this_property": ["r²SCAN+U single point, 13 runs (spin-polarised): from 8 s (44 atoms, 16 k-points) to 45 s (22 atoms, 30 k-points) on 16 vCPUs, summing to 4.7 min.", "r²SCAN+U single point (22 atoms, 30 k-points, spin-polarised): 28 s on 4 vCPUs (Intel Xeon).", "UppASD, classical Heisenberg Monte Carlo temperature scan with the model's ground state and spin waves (2 spins and 10 couplings per cell, supercells of some thousands of spins): 18 s on 16 vCPUs (AMD EPYC).", "Together these used 82 vCPU-minutes."]}}